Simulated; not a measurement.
{"formula": "PbS3", "space_group": "P2_1/m", "property": "Bader charges", "method": {"name": "r²SCAN+rVV10, with Bader's analysis of the density", "program": "our DFT code", "known_error": "In our tests on over 100 crystals, our DFT code's and VASP's mean charges of an element differed by 0.01 e in the median, and by about 0.3 e at most, in perchlorates, where our DFT code's match a calculation with all the electrons."}, "notes": ["Sites are numbered by element in the order of the structure's list, and are given only where an element's atoms differ by 0.05 e or more.", "A Bader charge is not an oxidation state: in a salt it's usually smaller, and in an alloy it also counts how the atoms share the space.", "Our own script averages the atoms' charges, and gives any maximum of the density on a bond between two like atoms of a non-metal or metalloid to those atoms.", "The values leave out spin–orbit coupling.", "The remaining notes are on the crystal's structure and ground state.", "The ground state's two gaps alone don't show whether spin–orbit coupling has inverted the bands.", "Without spin–orbit coupling, the gap in r²SCAN+rVV10 of a compound of Pb, Bi or Po can be far wider than the real one, as it is in PbTe and Bi₂Te₃."], "values": {"mean_charges_e": {"Pb": 0.99, "S": -0.33}, "charges_of_unlike_sites_e": {"S1": -0.02, "S2": -0.07, "S3": -0.9}, "mean_basin_volumes_Å3": {"Pb": 27.1, "S": 24.9}}, "structure": {"cell": {"a": 5.619, "b": 4.015, "c": 9.341, "beta": 105.21}, "sites": [["Pb", "2e", 0.1986, 0.25, 0.3607], ["S", "2e", 0.3483, 0.25, 0.861], ["S", "2e", 0.6947, 0.25, 0.9429], ["S", "2e", 0.7241, 0.25, 0.4414]], "relaxed_in": "r²SCAN+rVV10", "starting_structure": "a calculated one from the Alexandria database"}, "ground_state": {"method": "r²SCAN+rVV10", "program": "our DFT code", "energy_above_hull_meV_per_atom": 84, "magnetic_order": "none"}, "run_times": {"this_property": ["Our DFT code, r²SCAN+rVV10 single point with Bader charges (8 atoms, 180 k-points): 17 s on 4 vCPUs (AMD EPYC)."]}}